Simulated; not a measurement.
{"formula": "Mg2Pd5Cu", "space_group": "Pbam", "property": "relaxed structure and formation energy", "method": {"name": "r²SCAN", "program": "dft", "known_error": "On alloys and other crystals with few anions or none in our tests, it missed measured formation enthalpies by 0.05 eV per atom and volumes by 1.5% on average. Its competing phases and elements may have used any of our builds. Put on one zero, their energies agreed within 0.13 meV per atom in nine of ten, but about one magnetic run in fifty ended in another state."}, "notes": ["A learned potential took the relaxation's first steps, and DFT finished it. No distortion of lower symmetry was looked for, except any that an order of spins or orbitals brings, so the crystal may be unstable against one.", "The hull is built from a list of measured and predicted phases of these elements, in the same method. Most of those were relaxed by a learned potential and then loosely by DFT, which in a few left the potential's cell as it was.", "In our tests the cohesive energies of 22 transition metals missed by 0.4 eV per atom on average, and a compound carries its elements' errors in proportion.", "The states at the Fermi level are averaged over about 0.1 eV.", "A label such as Pd1 counts that element's sites, in the structure's order.", "The formation energy is relative to hcp Mg, fcc Pd (ferromagnetic in r²SCAN, unlike the real metal; the moments lower that metal by about 10 meV per Pd atom) and fcc Cu.", "Our list of phases has no other structure of this formula, so none was compared."], "structure": {"cell": {"a": 5.385, "b": 10.525, "c": 4.168}, "sites": [["Mg", "4g", 0.173, 0.1351, 0], ["Pd", "2b", 0, 0, 0.5], ["Pd", "4g", 0.1778, 0.3903, 0], ["Pd", "4h", 0.0969, 0.7422, 0.5], ["Cu", "2d", 0, 0.5, 0.5]], "relaxed_in": "r²SCAN", "before_relaxation": {"source": "a calculated one from the Alexandria database", "space_group": "Pbam", "cell": {"a": 5.462, "b": 10.701, "c": 4.188}, "sites": [["Mg", "4g", 0.1789, 0.1348, 0], ["Pd", "2b", 0, 0, 0.5], ["Pd", "4g", 0.1829, 0.3894, 0], ["Pd", "4h", 0.0876, 0.7427, 0.5], ["Cu", "2d", 0, 0.5, 0.5]]}}, "values": {"formation_energy_eV_per_atom": -0.465, "energy_above_hull_meV_per_atom": 14, "cohesive_energy_eV_per_atom": 3.94, "band_gap_eV": 0.0, "states_at_fermi_level_per_eV_per_atom": 0.45, "unenhanced_sommerfeld_coefficient_mJ_per_K2_per_mol_of_atoms": 1.07, "density_g_per_cm3": 9.06, "volume_Å3_per_atom": 14.76, "magnetic_order": "none", "dimensions_of_bonding": 3, "is_polar": false, "nearest_neighbours_Å": {"Pd–Cu": 2.57, "Mg–Pd": 2.67}, "neighbours": {"Mg": "10 Pd at 2.67 to 2.85 Å and 2 Cu at 3.08 Å", "Pd1": "4 Mg at 2.69 Å, 2 Cu at 2.69 Å and 6 Pd (2 at 2.76 and 4 at 2.95 Å)", "Pd2": "2 Cu at 2.57 Å, 4 Mg at 2.68 to 2.73 Å and 7 Pd at 2.87 to 3.00 Å", "Pd3": "1 Cu at 2.60 Å, 4 Mg (2 at 2.67 and 2 at 2.85 Å) and 7 Pd at 2.70 to 2.91 Å", "Cu": "8 Pd (4 at 2.57, 2 at 2.60 and 2 at 2.69 Å) and 4 Mg at 3.08 Å"}, "shortest_distances_of_other_pairs_Å": {"Mg–Mg": 3.4}, "lowest_mixture_of_other_formulas": [{"formula": "MgPd2", "space_group": "Pnma", "share_of_atoms": 0.375, "formation_energy_eV_per_atom": -0.587, "structure_is_from": "the Materials Project"}, {"formula": "MgPd3Cu2", "space_group": "P-3m1", "share_of_atoms": 0.375, "formation_energy_eV_per_atom": -0.376, "structure_is_from": "OQMD"}, {"formula": "MgPd3", "space_group": "I4/mmm", "share_of_atoms": 0.25, "formation_energy_eV_per_atom": -0.471, "structure_is_from": "the Materials Project"}], "energy_above_that_mixture_meV_per_atom": 14}, "notes_on_the_results": {"notes": ["No lower state came from starting with parallel spins."]}, "run_times": {"relaxation_and_ground_state": ["The learned potential PET-MAD, first guess at the structure, which DFT may not use (16 atoms): 10 s on 4 vCPUs (AMD EPYC).", "r²SCAN single point, 2 runs (16 atoms): 11 s (140 k-points, light settings) and 19 s (48 k-points, spin-polarised) on 4 vCPUs (AMD EPYC).", "r²SCAN single point, 3 runs (16 atoms): from 10 s (140 k-points, spin-polarised, light settings) to 16 s (378 k-points) on 16 vCPUs, summing to 40 s.", "r²SCAN relaxation (16 atoms, 180 k-points, 6 steps): 19 s on 16 vCPUs (AMD EPYC).", "r²SCAN single point with band energies (16 atoms, 192 k-points, bands at 183 k-points): 19 s on 16 vCPUs (AMD EPYC).", "Together these used 23 vCPU-minutes."]}}